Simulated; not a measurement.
{"material": "amorphous SiO₂/largely crystalline HfO₂ with an oxide layer of 75% Rb and 25% Ga", "family": "dipole layers between amorphous silica and largely crystalline hafnia", "design": {"dopant": "Ga", "codopant": "Rb", "share": 75}, "added_cations_1e14_per_cm2": {"Ga": 1.81, "Rb": 5.44}, "method": "Learned potentials made this structure. NEP89 quenched the two films, and PET-MAD relaxed them, and then, with every mass set to 25 u, melted the middle of the stack at 5000 K, held it at 3200 K for 4.5 ps, cooled it to 1400 K in 9 ps and then to 100 K, and relaxed it. r²SCAN at 500 eV (PAW, Γ point, dipole correction) then relaxed it for up to 12 steps, towards 0.12 eV/Å. Atoms tagged 0 stayed where the potentials put them, and those tagged 2 moved as one body. The undoped stacks' and crystalline oxides' values were calculated beforehand in the DFT code, with the same PAW files. A threshold shift is the vacuum step of a blank, which is the same stack with a layer of HfO₂, less this stack's.", "check_against_measurements": "This method missed its check: for six elements, differences between mean shifts were 0.32 V off, where 0.25 was allowed and predicting no change gives 0.44. That supports a large change's direction, and not its size. The other quantities are unchecked. No measured shift was compared for Ga. No measured shift was compared for Rb.", "limits": "There is no silicon channel, gate metal or fixed charge, and the layer was put at the interface by hand. The potentials have no explicit long-range electrostatics. PET-MAD's energies favour large dipoles more than r²SCAN's do, so it probably exaggerates differences between layers. The slab's free faces can set its gap. The melt's height is fixed by an assumed volume for each oxide, which the added thickness mostly repeats.", "note": "This is one small glass. Its step scatters from glass to glass by 0.6 to 1.2 V, depending on the layer, so only the mean of many is a prediction. A state's shares are as the DFT code divides it among the atoms, and another division would give other shares.", "zero_of_the_shifts": "The blank only adds HfO₂ to HfO₂, which should shift nothing, yet its vacuum step lies 0.26 ± 0.05 V from that of the stack with no layer, for an unknown cause. So the zero of these shifts is unsure by about that much, and those from the blank were mostly more negative than the measured ones.", "threshold_shift_of_all_cells_V": {"mean": -1.394, "standard_error": 0.114, "cells": 125, "mean_from_the_stack_with_no_layer": -1.127}, "r2SCAN": {"vacuum_step_hafnia_less_silica_eV": -0.164, "slab_gap_eV": 4.056, "highest_filled_state_shares": {"O": 0.93, "Si": 0.0, "Hf": 0.04, "Rb": 0.0, "Ga": 0.03}, "lowest_empty_state_shares": {"O": 0.67, "Si": 0.22, "Hf": 0.01, "Rb": 0.1, "Ga": 0.01}, "threshold_shift_V": -0.604, "largest_force_left_eV_per_angstrom": 0.118, "dopants": {"Ga": {"effective_coordination_number": 4.45, "oxygen_bond_angstrom": 1.889, "share_of_its_oxygens_on_Si": 0.0, "share_of_its_oxygens_on_Hf": 1.0}, "Rb": {"effective_coordination_number": 5.14, "oxygen_bond_angstrom": 2.927, "share_of_its_oxygens_on_Si": 0.5, "share_of_its_oxygens_on_Hf": 0.58}}, "Si_O_Si_bridges": 46, "oxygens_on_one_Si": 4, "O_O_bonds": 0}, "structure_from_the_learned_potentials": {"cell_angstrom": [10.5, 10.5, 29.0], "elements": "O Si Si O O Si Si O O Si O O O O O O Si Si O O O O O Si O O O O O Si O O Si Si Si O O O O O Si O Si O O Si O Si O O O O O O Si Si Si O Si O Si O O O O O Si Si Si O O O O O Hf O O O O O Hf O Hf O Hf O O O O Hf O O O O O Hf O Hf Hf O Hf O O Hf Hf O O O O Hf O O Hf O O Hf Hf O Hf Hf O Hf Hf O O O Hf O O O O Hf O Hf O O Hf Hf O O O O O O O O O Rb O Rb O O Rb Rb Rb Rb Ga Ga", "tags": "10001001011011011111001100001111101001110010110010011001110010110010011122221221212122121122222112222121121211221221121211111121211221122211111111111111111111", "positions_angstrom": [[1.921, 2.562, 10.428], [0.858, 0.258, 6.426], [0.683, 7.931, 6.078], [0.767, 7.976, 7.708], [4.463, 2.302, 11.566], [5.648, 7.048, 6.332], [1.409, 3.101, 6.491], [4.242, 6.417, 12.434], [6.904, 7.275, 5.28], [3.307, 1.785, 12.687], [0.073, 9.48, 11.983], [8.52, 2.298, 7.953], [3.865, 1.46, 14.114], [5.221, 0.031, 11.152], [2.857, 6.079, 7.798], [2.381, 0.471, 12.11], [3.383, 7.388, 13.478], [5.036, 1.419, 10.341], [8.801, 7.608, 11.11], [1.886, 9.09, 10.115], [10.346, 3.455, 6.232], [1.143, 9.414, 5.544], [2.531, 3.282, 12.74], [9.324, 9.142, 10.968], [4.306, 6.373, 5.676], [8.108, 4.556, 6.732], [7.948, 8.412, 7.365], [8.141, 2.042, 5.48], [7.947, 9.96, 11.369], [7.708, 2.642, 9.322], [8.742, 5.182, 11.685], [2.09, 5.18, 10.553], [5.171, 6.831, 11.188], [8.178, 8.204, 5.744], [6.437, 9.521, 10.912], [1.36, 10.481, 7.948], [1.685, 6.778, 5.55], [3.924, 1.459, 9.132], [6.48, 9.211, 9.35], [2.324, 8.334, 12.635], [8.206, 0.493, 6.034], [6.148, 6.028, 7.48], [9.086, 3.596, 11.946], [6.993, 0.261, 7.128], [2.788, 6.388, 14.581], [1.722, 9.534, 11.702], [1.627, 2.932, 8.078], [8.802, 3.104, 6.557], [9.906, 9.401, 9.478], [5.395, 8.51, 7.062], [6.852, 3.969, 8.983], [8.75, 2.806, 10.533], [4.225, 6.641, 9.882], [9.749, 0.4, 6.548], [2.838, 5.842, 6.204], [2.843, 2.684, 9.116], [8.1, 6.21, 10.663], [6.506, 5.962, 10.947], [6.639, 9.308, 7.797], [1.596, 1.596, 5.858], [1.687, 3.806, 11.429], [2.412, 4.269, 5.918], [5.836, 8.233, 11.645], [6.523, 1.627, 9.75], [9.667, 7.594, 5.554], [8.064, 9.692, 5.039], [3.196, 5.517, 9.316], [0.899, 9.18, 8.799], [7.376, 5.182, 8.049], [8.348, 6.023, 9.064], [0.211, 3.816, 12.017], [3.792, 4.018, 9.076], [4.535, 6.571, 22.15], [4.204, 8.321, 23.961], [3.056, 10.071, 23.535], [7.013, 4.821, 23.914], [0.736, 4.831, 20.32], [9.458, 8.324, 23.958], [7.056, 10.075, 21.955], [4.388, 8.274, 14.371], [0.392, 1.322, 22.428], [8.885, 10.108, 18.657], [5.649, 4.821, 22.436], [6.192, 6.139, 18.16], [3.059, 3.071, 23.532], [1.761, 4.827, 23.911], [3.218, 8.255, 19.929], [7.062, 6.565, 21.953], [8.381, 1.335, 20.406], [4.688, 6.781, 15.877], [4.532, 3.071, 22.142], [4.53, 10.074, 22.15], [9.783, 6.575, 22.145], [1.76, 1.322, 23.901], [9.457, 4.827, 23.961], [4.773, 8.611, 18.443], [3.546, 10.199, 18.244], [8.312, 6.572, 23.538], [5.647, 1.324, 22.44], [9.455, 1.317, 23.956], [8.31, 3.072, 23.543], [8.379, 7.525, 18.83], [1.807, 3.075, 21.948], [1.994, 6.609, 19.806], [7.15, 6.397, 19.902], [7.062, 3.072, 21.957], [6.078, 8.342, 20.175], [9.783, 3.076, 22.153], [3.142, 1.256, 20.222], [2.183, 3.088, 19.742], [9.776, 10.072, 22.14], [7.016, 8.321, 23.907], [7.701, 6.917, 16.752], [1.807, 10.069, 21.948], [1.811, 6.571, 21.948], [7.429, 3.07, 19.853], [10.067, 4.678, 18.501], [4.201, 1.326, 23.96], [7.234, 10.235, 19.853], [3.059, 6.57, 23.536], [3.221, 4.981, 19.521], [4.87, 4.459, 18.3], [10.112, 8.441, 18.202], [9.074, 2.786, 18.447], [8.954, 5.328, 16.954], [3.596, 7.316, 17.472], [0.398, 4.826, 22.434], [4.514, 4.835, 16.402], [1.763, 8.324, 23.905], [1.077, 3.407, 18.129], [0.65, 6.573, 18.288], [8.31, 10.071, 23.537], [7.013, 1.326, 23.916], [2.078, 10.041, 19.769], [8.496, 4.875, 19.872], [4.203, 4.817, 23.955], [0.396, 8.325, 22.43], [5.645, 8.323, 22.436], [0.903, 9.985, 18.116], [5.908, 1.397, 20.338], [5.911, 4.727, 20.318], [0.699, 1.34, 20.208], [9.292, 8.125, 16.38], [5.982, 10.433, 18.34], [0.608, 8.355, 20.251], [6.335, 3.102, 18.217], [5.949, 8.255, 16.778], [10.279, 6.624, 14.046], [6.624, 6.265, 15.236], [6.134, 10.25, 14.79], [8.393, 3.045, 13.227], [3.738, 2.731, 18.317], [5.744, 4.14, 13.449], [2.279, 3.637, 15.589], [7.902, 3.028, 15.927], [2.359, 10.024, 15.702], [4.59, 1.199, 18.955], [9.759, 1.197, 19.11]]}, "structure_after_r2SCAN": {"cell_angstrom": [10.5, 10.5, 29.0], "elements": "O Si Si O O Si Si O O Si O O O O O O Si Si O O O O O Si O O O O O Si O O Si Si Si O O O O O Si O Si O O Si O Si O O O O O O Si Si Si O Si O Si O O O O O Si Si Si O O O O O Hf O O O O O Hf O Hf O Hf O O O O Hf O O O O O Hf O Hf Hf O Hf O O Hf Hf O O O O Hf O O Hf O O Hf Hf O Hf Hf O Hf Hf O O O Hf O O O O Hf O Hf O O Hf Hf O O O O O O O O O Rb O Rb O O Rb Rb Rb Rb Ga Ga", "tags": "10001001011011011111001100001111101001110010110010011001110010110010011122221221212122121122222112222121121211221221121211111121211221122211111111111111111111", "positions_angstrom": [[1.945, 2.551, 10.42], [0.858, 0.258, 6.426], [0.683, 7.931, 6.078], [0.767, 7.976, 7.708], [4.486, 2.312, 11.535], [5.648, 7.048, 6.332], [1.409, 3.101, 6.491], [4.243, 6.423, 12.415], [6.904, 7.275, 5.28], [3.337, 1.799, 12.666], [0.084, 9.524, 11.952], [8.52, 2.298, 7.953], [3.924, 1.49, 14.083], [5.228, 0.026, 11.13], [2.857, 6.079, 7.798], [2.399, 0.49, 12.096], [3.395, 7.43, 13.442], [5.045, 1.414, 10.321], [8.809, 7.629, 11.083], [1.894, 9.101, 10.097], [10.346, 3.455, 6.232], [1.143, 9.414, 5.544], [2.567, 3.294, 12.722], [9.333, 9.16, 10.958], [4.306, 6.373, 5.676], [8.108, 4.556, 6.732], [7.948, 8.412, 7.365], [8.141, 2.042, 5.48], [7.953, 9.973, 11.358], [7.709, 2.644, 9.323], [8.821, 5.189, 11.633], [2.104, 5.163, 10.532], [5.198, 6.815, 11.185], [8.178, 8.204, 5.744], [6.447, 9.519, 10.906], [1.36, 10.481, 7.948], [1.685, 6.778, 5.55], [3.932, 1.446, 9.112], [6.491, 9.206, 9.344], [2.328, 8.347, 12.584], [8.206, 0.493, 6.034], [6.148, 6.028, 7.48], [9.098, 3.602, 11.932], [6.993, 0.261, 7.128], [2.792, 6.472, 14.562], [1.731, 9.557, 11.683], [1.627, 2.932, 8.078], [8.802, 3.104, 6.557], [9.904, 9.412, 9.459], [5.395, 8.51, 7.062], [6.852, 3.969, 8.983], [8.753, 2.808, 10.524], [4.27, 6.605, 9.865], [9.749, 0.4, 6.548], [2.838, 5.842, 6.204], [2.855, 2.676, 9.105], [8.128, 6.22, 10.656], [6.54, 5.952, 10.962], [6.639, 9.308, 7.797], [1.596, 1.596, 5.858], [1.7, 3.792, 11.422], [2.412, 4.269, 5.918], [5.855, 8.224, 11.621], [6.531, 1.616, 9.726], [9.667, 7.594, 5.554], [8.064, 9.692, 5.039], [3.214, 5.505, 9.309], [0.899, 9.18, 8.799], [7.376, 5.182, 8.049], [8.35, 6.028, 9.049], [0.228, 3.755, 12.01], [3.806, 4.007, 9.046], [4.539, 6.815, 22.096], [4.209, 8.565, 23.907], [3.06, 10.315, 23.481], [7.017, 5.065, 23.861], [0.747, 5.066, 20.261], [9.462, 8.568, 23.904], [7.06, 10.318, 21.902], [4.417, 8.358, 14.269], [0.396, 1.565, 22.375], [8.894, 10.316, 18.65], [5.653, 5.064, 22.383], [6.228, 6.351, 18.089], [3.063, 3.315, 23.479], [1.765, 5.07, 23.857], [3.235, 8.485, 19.86], [7.066, 6.809, 21.9], [8.379, 1.57, 20.367], [4.75, 6.959, 15.836], [4.536, 3.315, 22.088], [4.535, 10.318, 22.097], [9.787, 6.819, 22.092], [1.764, 1.565, 23.847], [9.461, 5.07, 23.908], [4.778, 8.849, 18.381], [3.551, 10.425, 18.178], [8.316, 6.816, 23.484], [5.651, 1.567, 22.386], [9.459, 1.561, 23.903], [8.314, 3.316, 23.49], [8.418, 7.722, 18.781], [1.811, 3.319, 21.895], [2.003, 6.839, 19.768], [7.161, 6.631, 19.851], [7.066, 3.316, 21.903], [6.097, 8.581, 20.096], [9.787, 3.319, 22.099], [3.149, 1.49, 20.162], [2.186, 3.324, 19.697], [9.78, 10.315, 22.086], [7.02, 8.565, 23.853], [7.74, 7.127, 16.706], [1.811, 10.312, 21.894], [1.815, 6.815, 21.895], [7.443, 3.309, 19.816], [10.083, 4.918, 18.455], [4.205, 1.57, 23.907], [7.224, 10.477, 19.808], [3.063, 6.814, 23.482], [3.233, 5.218, 19.483], [4.888, 4.694, 18.276], [10.13, 8.662, 18.166], [9.088, 3.017, 18.417], [9.001, 5.528, 16.865], [3.627, 7.542, 17.388], [0.402, 5.069, 22.38], [4.572, 5.016, 16.351], [1.768, 8.567, 23.852], [1.088, 3.646, 18.075], [0.678, 6.801, 18.233], [8.314, 10.315, 23.483], [7.017, 1.57, 23.862], [2.084, 10.279, 19.718], [8.506, 5.112, 19.814], [4.207, 5.061, 23.902], [0.4, 8.569, 22.376], [5.649, 8.566, 22.383], [0.91, 10.216, 18.064], [5.905, 1.639, 20.276], [5.918, 4.971, 20.258], [0.7, 1.578, 20.153], [9.328, 8.342, 16.337], [5.99, 10.676, 18.275], [0.624, 8.587, 20.192], [6.35, 3.343, 18.177], [5.982, 8.468, 16.725], [10.379, 6.522, 14.297], [6.688, 6.464, 15.174], [6.214, 10.366, 14.697], [8.376, 3.081, 13.209], [3.749, 2.97, 18.268], [5.735, 4.195, 13.54], [2.42, 3.621, 15.648], [7.909, 3.182, 15.95], [2.367, 10.067, 15.667], [4.594, 1.428, 18.891], [9.753, 1.421, 19.076]]}, "run_times": ["melt and quench of 2 cells with the learned potential PET-MAD, 64 runs (158 atoms): 2,617 to 5,335 s each on 4 vCPUs (AMD EPYC, Intel Xeon).", "r²SCAN relaxation, 125 runs (158 atoms): 124 to 1,173 s each on 16 vCPUs (AMD EPYC, Intel Xeon).", "HSE06 single point, 4 runs (158 atoms): 615 to 832 s each on 16 vCPUs (Intel Xeon)."]}